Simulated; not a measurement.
{"formula": "Ti2RhZn", "space_group": "P4/mmm", "property": "electric field gradients and quadrupole couplings", "method": {"name": "r²SCAN", "program": "dft", "known_error": "In our tests on 74 crystals, 83 quadrupole couplings of various elements lay typically 10% from the measured ones, and within 25% four times in five, though small ones can be far off."}, "notes": ["The gradients are for atoms at rest. Vzz is the tensor's principal value of largest size. A coupling is the size of eQVzz/h, for the isotope's tabulated quadrupole moment Q (Stone, IAEA, INDC(NDS)-0833, 2021)."], "caution": "Some of these results are doubtful; see the notes after them.", "values": {"sites": {"Ti": {"Vzz_1e21_V_per_m2": -0.94, "asymmetry": 0.0, "isotope": "49Ti", "quadrupole_coupling_size_MHz": 5.61, "highest_NQR_line_MHz": 1.2}, "Rh": {"Vzz_1e21_V_per_m2": -5.75, "asymmetry": 0.0}, "Zn": {"Vzz_1e21_V_per_m2": 1.11, "asymmetry": 0.0, "Vzz_axis": "along c", "isotope": "67Zn", "quadrupole_coupling_size_MHz": 3.29, "highest_NQR_line_MHz": 0.986}}}, "structure": {"cell": {"a": 3.135, "c": 6.098}, "sites": [["Ti", "2g", 0, 0, 0.2454], ["Rh", "1c", 0.5, 0.5, 0], ["Zn", "1d", 0.5, 0.5, 0.5]], "relaxed_in": "r²SCAN", "starting_structure": "a calculated one from the Alexandria database"}, "ground_state": {"method": "r²SCAN", "program": "dft", "energy_above_hull_meV_per_atom": 76, "magnetic_order": "none"}, "notes_on_the_results": {"notes": ["At Ti and Rh, a coarser mesh of k-points may change the gradient by up to a quarter, or by 0.04 × 10²¹ V/m² where it is small."]}, "run_times": {"this_property": ["r²SCAN single point with electric field gradients (4 atoms, 16,250 k-points): 18 s on 16 vCPUs (AMD EPYC).", "r²SCAN single point with electric field gradients (4 atoms, 6,498 k-points): 25 s on 4 vCPUs (AMD EPYC).", "Together these used 6.5 vCPU-minutes."]}}